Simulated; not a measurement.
{"formula": "Ba3Bi2TeO9", "space_group": "P-3c1", "property": "the band gap in LAK, TASK, mTASK or HLE17, semilocal stand-ins for a hybrid", "method": {"name": "a meta-GGA made for gaps, starting from the crystal as relaxed in r²SCAN", "program": "VASP 6.6.1", "settings": {"functional": "TASK"}, "run_in": "TASK", "in_general": "Each meta-GGA is self-consistent on the ground state's structure and magnetic order, without spin–orbit coupling. Against measured gaps, our mean signed errors for s–p semiconductors and for insulators over 4.5 eV were: TASK +0.1 and −0.5 eV, mTASK +0.4 and +0.5, LAK −0.2 and −2.4, HLE17 −0.3 and −1.7, and r²SCAN −0.6 and −2.5. All were low for oxides with empty d shells, and TASK averaged −0.7 in oxides and fluorides. VASP gives the levels, and our own scripts find the band edges. Any check in GPAW calls Libxc through a wrapper of our own for LAK and HLE17, and makes some of its PAW files afresh.", "caveats": ["With Tl, Pb or Bi, TASK's gaps lay 0.9 eV over the measured ones on average in our 15 tests, partly for want of spin–orbit coupling."]}, "notes": ["With Tl, Pb or Bi, TASK's gaps lay 0.9 eV over the measured ones on average in our 15 tests, partly for want of spin–orbit coupling."], "structure": {"cell": {"a": 6.212, "c": 14.819}, "sites": [["Ba", "2a", 0, 0, 0.25], ["Ba", "4d", "1/3", "2/3", 0.081], ["Bi", "4d", "1/3", "2/3", 0.3324], ["Te", "2b", 0, 0, 0], ["O", "6f", 0.4459, 0, 0.25], ["O", "12g", 0.0759, 0.2857, 0.9248]], "relaxed_in": "r²SCAN", "starting_structure": "a measured one from the Crystallography Open Database"}, "values": {"band_gap_in_TASK_in_eV": 3.25, "excess_of_the_least_direct_gap_over_the_band_gap_in_TASK_in_eV": 0.04}, "notes_on_the_results": {"notes": ["Band gap in TASK, by VASP, on the structure that r²SCAN gave: 3.25 eV, indirect, from a point near k = (0.01, 0.23, 0.1) to a point near k = (0, 0.36, 0.28). At their nearest, the two edges' k-points lie 0.16 Å⁻¹ apart. The least direct gap is 3.30 eV, at a point near k = (0, 0.31, 0.26). Here k is in the reciprocal axes of the conventional cell.", "Band gap in r²SCAN itself, by our DFT code in the ground state: 2.61 eV, indirect, from a point near k = (0.01, 0.25, 0.11) to Γ."]}, "run_times": {"this_calculation": ["VASP, TASK ground state and band-edge search (30 atoms, 36 k-points): 28 min on 16 vCPUs (AMD EPYC)."]}}